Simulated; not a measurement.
{"formula": "NbSe3", "space_group": "P2_1/m", "property": "the elastic constants, and the bulk, shear and Young's moduli", "method": {"name": "small strains, starting from the crystal as relaxed in optB88-vdW", "program": "VASP 6.6.1", "run_in": "optB88-vdW", "as_run": ["VASP strained the relaxed crystal, in optB88-vdW."], "by_quantity": ["bulk modulus: optB88-vdW, Hill's mean"], "in_general": "The cell is strained slightly along each independent direction, its atoms are relaxed, and the elastic constants are read from the stresses, in the ground state's own method and magnetic order. The moduli are Hill's means for a dense polycrystal at 0 K. They say how a perfect crystal gives at first, and nothing of when it yields or breaks. Our DFT code, VASP or ABINIT gives the forces and stresses, and our own scripts fit the constants to them. Outside our DFT code they also relax the atoms, and they correct VASP's stress for its cutoff."}, "notes": ["VASP strained the relaxed crystal, in optB88-vdW."], "caution": "Some of these results are doubtful; see the notes after them.", "values": {"bulk_modulus_in_GPa": 43, "shear_modulus_in_GPa": 24, "Young's_modulus_in_GPa": 60}, "structure": {"cell": {"a": 10.164, "b": 3.514, "c": 15.713, "beta": 108.09}, "sites": [["Nb", "2e", 0.0365, 0.25, 0.3825], ["Nb", "2e", 0.333, 0.25, 0.0389], ["Nb", "2e", 0.3884, 0.25, 0.7072], ["Se", "2e", 0.1234, 0.25, 0.5674], ["Se", "2e", 0.4053, 0.25, 0.224], ["Se", "2e", 0.462, 0.25, 0.906], ["Se", "2e", 0.5791, 0.25, 0.4117], ["Se", "2e", 0.7531, 0.25, 0.5844], ["Se", "2e", 0.7795, 0.25, 0.2516], ["Se", "2e", 0.8283, 0.25, 0.0761], ["Se", "2e", 0.8397, 0.25, 0.924], ["Se", "2e", 0.9343, 0.25, 0.7377]], "relaxed_in": "optB88-vdW", "starting_structure": "a measured one from the Crystallography Open Database"}, "notes_on_the_results": {"notes": ["Elastic constants in GPa (atoms relaxed under strains of about 2%, x along a and y in the plane of a and b): C₁₁ = 52.0, C₁₂ = 18.3, C₁₃ = 27.2, C₂₂ = 144, C₂₃ = 23.1, C₃₃ = 87.6, C₄₄ = 29.9, C₅₅ = 22.1, C₆₆ = 16.4, C₁₅ = 1.2, C₂₅ = 4.2, C₃₅ = 15.2, C₄₆ = 11.5.", "A polycrystal, by Hill's mean: bulk modulus 43.0 GPa, shear modulus 23.7 GPa, Young's modulus 60.0 GPa, Poisson's ratio 0.27. The crystal is so anisotropic that the mean is only a rough guide, since Reuss's and Voigt's bounds put the shear modulus between 19.3 and 28.0 GPa.", "A strain moves atoms by up to 0.13 Å, so a constant may depend on the strain's size."]}, "run_times": {"this_calculation": ["The learned potential PET-OMat, finite-difference Hessian to precondition DFT's relaxation, 9 runs (24 atoms): 11 to 22 s each on 4 vCPUs (AMD EPYC), summing to 2.6 min.", "VASP, optB88-vdW relaxation in a fixed cell for the elastic constants, 9 runs (24 atoms, 384 k-points): from 39 min (3 steps) to 2.4 h (5 steps) on 32 vCPUs, summing to 11 h.", "VASP, optB88-vdW single point for the elastic constants (24 atoms, 384 k-points): 16 min on 32 vCPUs (AMD EPYC).", "Together these used 365 vCPU-hours."]}}